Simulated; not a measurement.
{"formula": "C6H4O2N2", "space_group": "P-1", "property": "band gap", "method": {"name": "HSE06, without phonons or spin–orbit coupling, but for the values that name the coupling", "program": "dft", "known_error": ""}, "notes": ["HSE06's band edges were sought on its k-mesh, at points where the ground state's bands lie at or near their edges, and where its own levels pointed to a narrower gap. So a place that symmetry doesn't fix is usually taken from those bands, and is only rough.", "Coordinates of k are in the reciprocal axes of the conventional cell."], "values": {"band_gap_eV": 2.68, "gap_type": "indirect", "valence_top_at": "near k = (0.31, 0.2, −0.38)", "conduction_bottom_at": "zone-boundary point k = (0.5, 0, 0)", "least_direct_gap_eV": 2.72, "least_direct_gap_at": "zone-boundary point k = (0.5, 0, 0)", "band_gap_with_spin_orbit_eV": 2.68}, "structure": {"cell": {"a": 6.554, "b": 7.179, "c": 7.492, "alpha": 115.45, "beta": 97.68, "gamma": 110.8}, "sites": [["C", "2i", 0.0403, 0.4051, 0.168], ["C", "2i", 0.1113, 0.965, 0.2312], ["C", "2i", 0.1231, 0.1587, 0.8703], ["C", "2i", 0.2012, 0.7224, 0.9377], ["C", "2i", 0.2031, 0.3496, 0.0775], ["C", "2i", 0.2725, 0.9069, 0.1367], ["H", "2i", 0.1783, 0.1122, 0.3899], ["H", "2i", 0.2435, 0.1146, 0.797], ["H", "2i", 0.3188, 0.6717, 0.8638], ["H", "2i", 0.4561, 1.013, 0.2273], ["O", "2i", 0.1166, 0.7166, 0.5037], ["O", "2i", 0.4034, 0.649, 0.3863], ["N", "2i", 0.1616, 0.5926, 0.36], ["N", "2i", 0.4189, 0.4951, 0.2088]], "relaxed_in": "r²SCAN+rVV10", "starting_structure": "a measured one from the Crystallography Open Database"}, "ground_state": {"method": "r²SCAN+rVV10", "program": "dft", "energy_above_hull_meV_per_atom": 565, "band_gap_eV": 2.01, "magnetic_order": "none"}, "notes_on_the_results": {"notes": ["Spin–orbit coupling doesn't change the gap in r²SCAN on this structure, and so is taken not to change HSE06's.", "The remaining notes are on the crystal's structure and ground state.", "Another structure of this formula, a measured one (COD 2101803) in space group Fdd2, made of separate C₆H₄O₂N₂ molecules whose atoms are bonded differently, lies 161 meV per atom below the crystal."]}, "run_times": {"this_property": ["HSE06 single point with band energies (28 atoms, 36 k-points, bands at 7 k-points): 20 s on 16 vCPUs (AMD EPYC).", "r²SCAN single point (28 atoms, 36 k-points): 11 s on 4 vCPUs (AMD EPYC).", "r²SCAN single point (28 atoms, 150 k-points): 11 s on 16 vCPUs (AMD EPYC).", "r²SCAN single point with band energies, 2 runs (28 atoms, 36 k-points): 6 s (bands at 22 k-points) and 12 s (bands at 144 k-points) on 16 vCPUs (AMD EPYC).", "r²SCAN+SOC single point with band energies (28 atoms, 36 k-points, with a search for the band edges over many further k-points): 13 s on 16 vCPUs (AMD EPYC).", "Together these used 17 vCPU-minutes.", "Of these, the runs added for a study of the band edges with spin–orbit coupling (methods run: r²SCAN, r²SCAN+SOC) used 12 vCPU-minutes.", "A calculation may also rest on runs that weren't added for it."]}}